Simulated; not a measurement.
{"material": "amorphous Si₁₆Sb₁₂Te₄₉S₂₃", "family": "selector and phase-change alloys", "design": {"base": "Te", "second": "Si", "second_percent": 16, "third": "Sb", "third_percent": 12, "fourth": "S", "fourth_percent": 23}, "nominal_atomic_percent": {"S": 23.0, "Sb": 12.0, "Si": 16.0, "Te": 49.0}, "method": "A learned potential (a NEP) cooled 6 melts of about 100 atoms (starting temperature 1200 K) at 0.7 K/ps, under 0.3 GPa, and another, PET-MAD, annealed them. r²SCAN+rVV10 then relaxed each glass's atoms and volume at 0 K. The melts were cooled under a load, which was chosen to bring six trial glasses near their measured densities. So fast a quench leaves more disorder than a real glass has, and the composition may really crystallise or unmix. The cells were relaxed in r²SCAN+rVV10 at one k-point, without spin, first by VASP and then more tightly by our DFT code, which moved a cell's atoms by up to 2.70 Å. The density, the neighbours, the spectrum and HSE06's levels are our DFT code's, of the cells as it left them. The moduli, the formation energy and any dielectric constant are VASP's, of the cells as VASP had left them. A cell counts as relaxed if no force is over 0.15 eV/Å. A learned potential proposes how the ions follow a strain or a field, and directions in which it slides are pinned. That can leave one cell's modulus a fifth too high. The moduli are Voigt's averages, an upper bound. Neighbours are counted within 0.4 Å of the sum of their covalent radii but not across four-membered rings, and their means are over the atoms. The mean bond length averages each kind of bond's median. The formation energy is from the elements' crystals and molecules, whose runs had their own cutoff and k-meshes, with no correction. The electrons' responses are plain r²SCAN's. The spectrum is our DFT code's, of independent electrons on a 2×2×2 mesh, with the empty bands raised by HSE06's shift. Tauc's line is fitted where α is 100,000 to 400,000 per cm. The index is at 1550 nm, from that spectrum alone. The index leaves out the defects' absorption, below the Tauc gap or under 0.25 eV in r²SCAN. From that cut up to the foot of the range of Tauc's fit, or to 0.2 eV above the cut if that is higher, ε₂ is capped by a curve of Tauc's form, (1 − cut/E)², which is scaled to meet the spectrum there, so that ε₂ falls to zero with no step. That shape is a choice. The index's standard error holds the cut and the cap still. A nearly gapless cell's index can be a fifth from the others'. The gap between a cell's HSE06 levels is left out where its gap at Γ in r²SCAN+rVV10 is under 0.25 eV, as such a cell may have a lower state with spin. In plain r²SCAN the mean gap of the cells whose HSE06 gaps are given is 0.77 eV at Γ, but 0.66 eV on the spectrum's mesh, so a gap at Γ can overstate a cell's band gap.", "check_against_measurements": {"summary": "Against measurements on chalcogenide films and glasses, this method's mean error, and its root-mean-square error in a change, were: density 3% low and 4% (32 cases, and 1 with no value); Young's modulus 14% low and 20% (32 cases); index 7% high and 11% (18 cases); dielectric constant κ 4% high and 24% (8 cases, and 2 with no value); Tauc gap 22% low and 29% (27 cases). Over amorphous materials of all sorts, they were 1% high and 2% for 50 bond lengths, and 1% high and 13% for 53 coordination numbers. Between like materials the Tauc gap did no better than predicting no change. There were too few cases to judge dielectric constant κ. No formation energy or thermal conductivity was compared. The check didn't have the cap on the spectrum, or our DFT code's relaxation, spectra and levels, so the errors with those are untested.", "properties": {"density": {"bar": "met", "least_change_taken_as_resolved": "10%"}, "Young's modulus": {"bar": "missed, with an error in a change of 20%, against a bar of 13% and 44% for predicting no change", "least_change_taken_as_resolved": "22%"}, "refractive index": {"bar": "missed, with an error in a change of 11%, against a bar of 3.5% and 22% for predicting no change", "least_change_taken_as_resolved": "13%"}, "mean bond length": {"bar": "missed, with an error in a change of 2.7% among films, against a bar of 2% and 22% for predicting no change", "least_change_taken_as_resolved": "4%"}, "mean coordination number": {"bar": "missed, with an error in a change of 13% (15% among films), against a bar of 10% and 69% for predicting no change", "least_change_taken_as_resolved": "17%"}}, "failed": {"Tauc gap, between like materials": "an error in a change of 29%, against a bar of 9% and 24% for predicting no change"}}, "density_g_per_cm3": {"mean": 4.377, "standard_error": 0.018, "cells": 6}, "youngs_modulus_gpa": null, "refractive_index": {"mean": 3.117, "standard_error": 0.015, "cells": 6}, "tauc_gap_ev": {"mean": 1.04, "standard_error": 0.025, "cells": 6}, "mean_coordination": {"mean": 2.497, "standard_error": 0.01, "cells": 6}, "mean_bond_length_angstrom": {"mean": 2.533, "standard_error": 0.002, "cells": 6}, "formation_energy_ev_per_atom": {"mean": -0.173, "standard_error": 0.003, "cells": 6}, "reuss_lower_bound_on_youngs_modulus_gpa": null, "neighbours": {"S": {"Sb": {"number": 0.232, "median_distance_angstrom": 2.496}, "Si": {"number": 1.768, "median_distance_angstrom": 2.146}}, "Sb": {"S": {"number": 0.444, "median_distance_angstrom": 2.496}, "Sb": {"number": 0.028, "median_distance_angstrom": 2.938}, "Te": {"number": 2.681, "median_distance_angstrom": 2.851}}, "Si": {"S": {"number": 2.542, "median_distance_angstrom": 2.146}, "Si": {"number": 0.042, "median_distance_angstrom": 2.35}, "Te": {"number": 1.417, "median_distance_angstrom": 2.52}}, "Te": {"Sb": {"number": 0.656, "median_distance_angstrom": 2.851}, "Si": {"number": 0.463, "median_distance_angstrom": 2.52}, "Te": {"number": 0.959, "median_distance_angstrom": 2.786}}}, "spectrum": {"note": "Near and below the gap it includes the defect states that so fast a quench leaves. There one cell's transition can dominate, and so coarse a mesh can exaggerate it. Points that those lowest transitions dominate are left out.", "photon_energy_ev": [1.0, 1.5, 2.0, 2.5, 3.0, 3.5, 4.0], "epsilon_2": [0.57, 2.662, 6.044, 8.746, 9.968, 9.681, 8.728]}, "each_cells_hse06_gap_between_levels_at_gamma_ev": [1.019, 1.129, 1.0, null, 1.013, 1.278], "hse06_shift_of_the_spectrum_ev": 0.376, "each_cells_refractive_index": [3.141, 3.093, 3.108, 3.181, 3.094, 3.086], "notes_on_the_results": {"why_null": "Values of youngs_modulus_gpa and reuss_lower_bound_on_youngs_modulus_gpa that aren't known to be sound are left out.", "remarks": ["Cell 1 gave no response to a field. The electrons didn't reach self-consistency.", "Cell 3 gave no response to a field. As VASP had left it, its ε∞ was very uneven or far too large, as a level in the gap can make it, and is left out.", "Cell 4 gave no response to a field. As VASP had left it, its gap in r²SCAN is under 0.25 eV, which is too narrow for a finite field.", "HSE06's highest filled and lowest empty levels at Γ may be a defect's.", "HSE06's shift is how much further apart it puts the six levels on each side of the gap, on average, than r²SCAN does.", "Tauc's line is fitted to the cells' mean r²SCAN spectrum of independent electrons, raised by HSE06's shift, where α is 100,000 to 400,000 cm⁻¹.", "The cells that have a spectrum have a mean density of 4.377 g/cm³.", "The index depends on the place and the shape of its cut. With a linear ramp from 0.2 eV below the cut to 0.2 eV above it, in place of the cap, it would be 3.146."]}, "run_times": ["melt and quench on a learned NEP in LAMMPS, and an anneal on PET-MAD-S 1.6, 6 runs (100 atoms): 881 to 941 s each on 4 vCPUs (AMD EPYC).", "r²SCAN+rVV10 relaxation in our DFT code, 6 runs (100 atoms): 60 to 457 s each on 8 vCPUs (AMD EPYC).", "r²SCAN optical spectrum and HSE06 levels in our DFT code, 6 runs (100 atoms): 107 to 213 s each on 16 vCPUs (AMD EPYC, Intel Xeon)."]}